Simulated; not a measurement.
{"formula": "BaV2TeO8", "space_group": "P2_1/c", "property": "point defect", "of": {"defect": "interstitial H"}, "method": {"name": "r²SCAN supercell at one k-point, searched from several starting structures in PBEsol, relaxed in VASP, given its energies by single points in our DFT code, corrected for its size, and set against HSE06's band edges", "program": "VASP 6.6.1 for the supercells' structures, with our DFT code for their energies, our DFT code for the band edges and the permittivity, and pydefect 0.10.1 for the correction", "known_error": "This sort of defect wasn't checked systematically, but donors' levels deeper than 0.1 eV were 0.4 eV from measured ones on average, and anion vacancies' 0.6 eV; formation energies were 0.5 eV off for Schottky and Frenkel pairs, nearly all in halides, and a like calculation of neutral oxygen vacancies was 0.8 eV off. All those tests but the oxygen vacancies' had VASP's energies for the supercells, and not our DFT code's. The cells weren't relaxed again in our DFT code, which would usually change the energies only slightly. A capture's relaxation and emission peak are more sensitive to that."}, "notes": ["Charges from +1 to −3 were calculated, in a supercell of 96 atoms whose images lie 11.2 Å apart. There, at one mean-value k-point, away from Γ, VASP relaxed 17 defect structures with PBEsol, and then, with r²SCAN, the best at each charge that the defect held. A relaxation stops, often at its first step in the second functional, once it is predicted to gain under 4 meV more in the first or 8 meV in the second, and that gain is counted. One that runs out of steps may have up to 50 meV left. The size correction (after Kumagai and Oba) uses a static permittivity of 8 to 21 by axis.", "The remaining notes are on the crystal's structure and ground state.", "In our tests on thirteen oxides of pentavalent V, the gap in r²SCAN was from 13% narrower than the measured one to 30% wider, and more often wider."], "caution": "Some of these results are doubtful; see the notes after them.", "values": {"host_band_gap_eV": 3.88, "stable_charges": null, "transition_levels": [{"charges": "+1/0", "above_valence_band_eV": 2.01, "below_conduction_band_eV": 1.87}, {"charges": "0/-1", "above_valence_band_eV": null, "below_conduction_band_eV": null}], "formation_energy_with_fermi_level_at_valence_band_top_eV": {"+1": -1.34, "0": 0.68, "-1": null}, "formation_energy_with_fermi_level_in_mid_gap_eV": 0.6, "growth_for_these_energies": {"favours_the_defect": "most", "chemical_potentials_from_elements_at_0_K_eV": {"H": -0.83}, "in_equilibrium_with": ["solid BaV₂O₆ from the Materials Project", "solid H₂O from the Materials Project", "solid Ba₂V₂O₇ from the Materials Project", "solid BaV₃O₈ from the Materials Project"]}, "unpaired_electrons": {"+1": 0, "0": 1, "-1": 0}, "capture_of_a_carrier": {"charge_before": 0, "captures": "hole", "zero_phonon_line_eV": 2.01, "relaxation_energy_eV": 0.82, "mean_phonon_energy_meV": 86, "huang_rhys_factor": null, "classical_barrier_to_nonradiative_capture_eV": 0.43, "emission_peak_if_radiative_eV": 1.19, "emission_width_at_300_K_eV": 0.65}}, "structure": {"cell": {"a": 9.675, "b": 5.625, "c": 14.302, "beta": 111.8}, "sites": [["Ba", "4e", 0.2533, 0.1867, 0.161], ["V", "4e", 0.0185, 0.1508, 0.3649], ["V", "4e", 0.494, 0.1595, 0.4124], ["Te", "4e", 0.2161, 0.6666, 0.4079], ["O", "4e", 0.0674, 0.1277, 0.2662], ["O", "4e", 0.0749, 0.6202, 0.937], ["O", "4e", 0.1043, 0.0994, 0.941], ["O", "4e", 0.1638, 0.6712, 0.1733], ["O", "4e", 0.3457, 0.6126, 0.5439], ["O", "4e", 0.3626, 0.1372, 0.8595], ["O", "4e", 0.3737, 0.543, 0.9543], ["O", "4e", 0.487, -0.0103, 0.6807]], "relaxed_in": "r²SCAN", "starting_structure": "a measured one from the Crystallography Open Database"}, "ground_state": {"method": "r²SCAN", "program": "our DFT code", "energy_above_hull_meV_per_atom": 3, "magnetic_order": "none"}, "notes_on_the_results": {"notes": ["Aligned by the mean electrostatic potential, HSE06's valence-band top lies 0.50 eV below r²SCAN's, and its conduction-band bottom 0.56 eV above r²SCAN's, whose gap is 2.82 eV with the supercell's settings. These values leave out spin–orbit coupling, which hardly changes the ground state's gap. Unless it is said below, a deep level stays put while those edges move, so its depth changes by that edge's shift.", "The formation energies and levels are from single points in our DFT code with r²SCAN, at the same k-point, on the structures that VASP relaxed: the perfect cell's and the defect's at charges of +1, 0, −1, −2 and −3. The elements' energies are our DFT code's too, as the chemical potentials are. The structures, the spins, the orbitals that decide which states count and the relaxation that follows a capture are VASP's. So are r²SCAN's own gap and band edges above, and the energy by which the perfect crystal traps a carrier, which therefore compares only roughly with the energies here.", "At a charge of +1, it has 1 O at 1.00 Å. At a charge of 0, with one unpaired electron and 86% of the atoms' spin on one V, it has 1 O at 0.98 Å. At a charge of −3, it has 1 Te at 1.70 Å, and one O atom has moved 0.8 Å away from it.", "These energies put the crystal 3 meV per atom above its competing phases of other formulas, which is within the functional's error, so it is taken as level with them, which narrows the chemical potentials' range or fixes them. From H₂ gas at 1000 K and 1 bar, whatever else that would form, H⁺ costs −1.46 eV with the Fermi level at the valence-band top.", "At a charge of 0 the defect can capture a hole from the valence-band top, which frees 2.01 eV. The atoms then move, by 6.2 amu^½ Å in mass-weighted distance, and give 0.82 eV to phonons, so the emission peaks at 1.19 eV. Of that relaxation, 0.27 eV is the correction for the cell's size, mostly for the ions' polarisation beyond it. The motion and its forces are only those within the cell. By the forces that set off that motion, the phonons' mean energy is 86 meV, and so the Huang–Rhys factor is 9.6. That makes the band 0.62 eV wide at half its height in the cold, and 0.65 eV at 300 K. The two states' parabolas cross 0.43 eV up, which is the classical barrier to capture without light. Any error in HSE06's gap passes into these energies. Stiff modes rule the phonons' mean energy, and far softer ones the atoms' motion, so that Huang–Rhys factor can't be trusted. The hole is taken from its band's edge, though by this method it first traps itself in this crystal, by 0.61 eV, which would lower the zero-phonon line by as much. In our tests in GaN, this method's emission peaks were 0.15 to 0.9 eV too low.", "The closed shell at a charge of −1 came out unstable beside a stable open one, from whose structure it wasn't started. So a lower form or spin of it may have been missed, and its energy and levels aren't settled. A charge more negative than −1 would be unusual for this defect, and isn't counted. Its last electrons may be trapped on the host's atoms beside it. Whether a charge more negative than −1 is stable isn't known, since that turns on an energy that this method can't give.", "These numbers aren't settled, and are only for information. The charges that came out stable are +1, 0 and −3.", "H₂ and O₂ are taken as no richer than at 1000 K and 1 bar, and all else is at 0 K. Steam and hydrogen's other gaseous compounds are counted only as solids at 0 K, so in a crystal that hydrogen reduces easily the true formation energy is higher. With the Fermi level less than 1.34 eV above the valence-band top its energy is below zero, so it would form until it had pushed the Fermi level back.", "Its structure at a charge of −1 isn't described here, and may differ by bonds that are broken or made. Only its likeliest places were calculated, so a lower one may have been missed. Only the nearest neighbours are listed, so longer bonds may be left out. In such a compound of V, HSE06's gap may be too wide as well as too narrow, and the levels' depths err with it. The edges' error also passes into the formation energies of charged states, and of those with a shallow or localised carrier.", "At one or more charges, the potentials at the distant atoms, on which the correction for the supercell's size is aligned, disagree among themselves. So that correction is unusually uncertain there, and the values that it's likeliest to spoil aren't given."]}, "run_times": {"this_property": ["Our DFT code, r²SCAN single point (48 atoms, 12 k-points): 24 s on 4 vCPUs (AMD EPYC).", "Our DFT code, HSE06 single point with band energies (48 atoms, 12 k-points, bands at 1 k-point): 4.2 min on 32 vCPUs (AMD EPYC).", "Our DFT code, r²SCAN single point with band energies (48 atoms, 30 k-points, bands at 4 k-points): 15 s on 16 vCPUs (AMD EPYC).", "Our DFT code, r²SCAN DFPT Γ-point phonons, permittivity and Born charges with their ground state (48 atoms, 24 k-points, further k-points of its own for the field's response): 4.9 min on 16 vCPUs (AMD EPYC).", "pydefect, finite-size charge corrections, 21 runs: 2 to 4 s each on 4 vCPUs, summing to 53 s.", "Our DFT code, r²SCAN single point, 6 runs (1 k-point): from 48 s (97 atoms, charged cell) to 99 s (97 atoms, spin-polarised) on 4 vCPUs (Intel Xeon), summing to 6.6 min.", "Its runs, timed or not, include those on the perfect crystal, and any on an element, but not those behind its hull of competing phases."]}}